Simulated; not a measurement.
{"formula": "Zr3Pt", "space_group": "Pm-3n", "property": "relaxed structure and formation energy", "method": {"name": "r²SCAN", "program": "dft", "known_error": "On alloys and other crystals with few anions or none in our tests, it missed measured formation enthalpies by 0.05 eV per atom and volumes by 1.5% on average. Its competing phases and elements may have used any of our builds. Put on one zero, their energies agreed within 0.13 meV per atom in nine of ten, but about one magnetic run in fifty ended in another state."}, "notes": ["A learned potential took the relaxation's first steps, and DFT finished it. No distortion of lower symmetry was looked for, except any that an order of spins or orbitals brings, so the crystal may be unstable against one.", "The values with spin–orbit coupling rest on a further run, with no atom moved. All the others leave it out.", "The hull is built from a list of measured and predicted phases of these elements, in the same method. Most of those were relaxed by a learned potential and then loosely by DFT, which in a few left the potential's cell as it was.", "In our tests the cohesive energies of 22 transition metals missed by 0.4 eV per atom on average, and a compound carries its elements' errors in proportion.", "The states at the Fermi level are averaged over about 0.1 eV.", "The formation energy is relative to ω-Zr (lower in r²SCAN than its usual form) and fcc Pt."], "values": {"formation_energy_eV_per_atom": -0.599, "energy_above_hull_meV_per_atom": 31, "cohesive_energy_eV_per_atom": 6.29, "band_gap_eV": 0.0, "states_at_fermi_level_per_eV_per_atom": 1.21, "unenhanced_sommerfeld_coefficient_mJ_per_K2_per_mol_of_atoms": 2.85, "density_g_per_cm3": 9.66, "volume_Å3_per_atom": 20.15, "magnetic_order": "none", "formation_energy_with_spin_orbit_eV_per_atom": -0.604, "band_gap_with_spin_orbit_eV": 0.0, "states_at_fermi_level_with_spin_orbit_per_eV_per_atom": 1.18, "dimensions_of_bonding": 3, "is_polar": false, "nearest_neighbours_Å": {"Zr–Zr": 2.72, "Zr–Pt": 3.04}, "neighbours": {"Zr": "10 Zr (2 at 2.72 and 8 at 3.33 Å) and 4 Pt at 3.04 Å", "Pt": "12 Zr at 3.04 Å [icosahedron]"}, "lowest_mixture_of_other_formulas": [{"formula": "Zr2Pt", "space_group": "I4/mcm", "share_of_atoms": 0.75, "formation_energy_eV_per_atom": -0.825, "structure_is_by_analogy": true}, {"formula": "Zr", "share_of_atoms": 0.25}], "energy_above_that_mixture_meV_per_atom": 20}, "structure": {"cell": {"a": 5.442}, "sites": [["Zr", "6c", 0.25, 0, 0.5], ["Pt", "2a", 0, 0, 0]], "relaxed_in": "r²SCAN", "before_relaxation": {"source": "a calculated one from the Alexandria database", "space_group": "Pm-3n", "cell": {"a": 5.46}, "sites": [["Zr", "6c", 0.25, 0, 0.5], ["Pt", "2a", 0, 0, 0]]}}, "notes_on_the_results": {"notes": ["The crystal lies 31 meV per atom above another structure of this formula, one from our own calculations in space group I-42m. That structure has a formation energy of −0.630 eV per atom and 21.0 Å³ per atom, and is listed with 16 atoms in its primitive cell. On its own mesh of k-points, that structure's gap is zero in r²SCAN.", "The relaxed crystal is itself among the listed phases, one built by analogy with a form of Ti₃Pt.", "No lower state came from starting with parallel or opposed spins. The first, coarse run had moments, which died in the relaxation."]}, "run_times": {"relaxation_and_ground_state": ["The learned potential PET-MAD, first guess at the structure, which DFT may not use (8 atoms): 12 s on 4 vCPUs (AMD EPYC).", "r²SCAN single point, 14 runs: from 5 s (8 atoms, 256 k-points, light settings) to 58 s (16 atoms, 128 k-points, spin-polarised, light settings) on 4 vCPUs (AMD EPYC), summing to 4.3 min.", "r²SCAN single point, 2 runs (16 atoms, 128 k-points, spin-polarised, light settings): 12 to 13 s each on 16 vCPUs (AMD EPYC).", "r²SCAN relaxation (8 atoms, 256 k-points, spin-polarised, 4 steps): 10 s on 16 vCPUs (AMD EPYC).", "r²SCAN single point with band energies (8 atoms, 7×7×7 k-mesh, bands at 68 k-points): 12 s on 4 vCPUs (AMD EPYC).", "r²SCAN single point with density of states (8 atoms, 108 k-points, 864-point k-mesh for the density of states): 11 s on 4 vCPUs (AMD EPYC).", "r²SCAN+SOC single point with density of states (8 atoms, 108 k-points, 864-point k-mesh for the density of states): 11 s on 16 vCPUs (AMD EPYC).", "Together these used 32 vCPU-minutes."]}}